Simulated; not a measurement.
{"film": "amorphous In–Ga–Zn oxide (In:Ga:Zn = 5:1:3)", "defect": "one added H", "method": "Plane-wave PAW DFT in VASP 6.6.1, with the potentials In_d, Ga_d_GW, Zn, O and H, at 450 eV, in a periodic amorphous cell of about 72 metal atoms, made self-consistent at the one k-point (¼, ¼, ¼). Each run begins with a rough one in PBEsol, which in a charged cell gives a BRMIX warning, as it starts from neutral atoms. Every run is a single point at a structure that r²SCAN relaxed in our DFT code, in a cell that a learned potential had quenched. A defect's structure is a minimum from a search about one site. It needn't be the lowest there, nor its charge the stable one. The cell has one defect for about 100 O, and a uniform background cancels any charge. Its O are matched to the perfect film's by the least movement, which also names any vacant site, and a distance from the defect is from the nearest of that site and its H. r²SCAN and LAK are meta-GGAs, and HSE06 is a screened hybrid. A shift is a core electron's binding energy, as XPS sees it, less its element's mean in the perfect cell. An initial-state shift has no hole, and is that of the depth of r²SCAN's 1s level, for the metals too. A shift with the hole comes from the cost in total energy of taking an electron from one atom's O 1s, In 3d, Ga 2p or Zn 2p shell and out of the cell, while the valence electrons relax, without spin, and the atoms and the other core electrons are held. That cost less the 1s level's depth is set against its mean over eight O, or two atoms of that metal, drawn at random from the perfect cell, and the difference is added to the initial-state shift. A defect's cell is aligned with the perfect one on the levels of the half of the atoms that lie furthest from the defect. The atoms described are any hydroxyl's O, the nearest metal to any H on metal and, where electrons are trapped, the nearby metal or pair of metals whose spheres gain most s electrons in r²SCAN. Beside an H, those must also match the metals that hold the electrons in our DFT code. If that leaves no O or no metal, the most changed one is added, which is that within 4 Å whose 1s level the defect moves most, up or down. In, Ga and Zn count as bonded to O within 2.65, 2.35 and 2.5 Å, and to H within 2.45, 2.2 and 2.25, and H to O within 1.3.", "film's_making": "The film is modelled by 6 cubic, periodic and stoichiometric cells of 168 atoms, with no surface and no hydrogen of their own. A learned potential cooled each from a melt, at 10 K/ps from 1,900 to 700 K, at no pressure. 2 more of this film's cells were dropped for beginning to crystallise. r²SCAN relaxed the cells to zero pressure, though a cube keeps a shear stress of about 1 GPa, and aged them: it put a vacancy (neutral, and +2) or a proton at each O, or a hydride beside each metal atom, relaxed, undid that and relaxed again, and kept any form that was over 0.04 eV lower with no O–O or metal–metal bond. A wider search can still find lower ones. A sputtered or ALD film isn't made so, and its structure may differ.", "known_errors": "An initial-state shift can have the wrong sign beside a defect: in our first 450 or so defects, r²SCAN's hole added 0.4 to 1.0 eV at a hydroxyl, and took 0.3 to 1.0 eV from a metal with trapped electrons, 0.2 ± 0.1 from a hydride's metal and 0.1 ± 0.2 from an O beside a vacancy. Beside a charged defect that was alone, with no free carriers, the shifts would be roughly 0.2 eV higher for each positive charge and lower for each negative one, which can be 100% of them, and that isn't added. The few drawn atoms leave the zero of the shifts with a hole unsure by about 0.04 eV, or 8% of a shift of 0.5 eV. In five defects' cells, a cutoff of 600 eV or four k-points moved r²SCAN's shifts by at most 0.01 eV, or 2% of their mean size. Between gases, such shifts were within about 5% of those of PySCF with all electrons, though each metal had only two or three gases. No larger cell was tried, and no second code has repeated a film.", "lab_check": "Against hydroxyls' measured O 1s shifts in eight crystalline hydroxides and oxyhydroxides, r²SCAN's were 14% (0.16 eV) off on average, mostly too small, which passes our bar of 25%. LAK's and HSE06's were 12% off. In amorphous InGaZnO₄, ZnGa₂O₄ and ZnAl₂O₄, seven separations of O 1s from a metal's line, less the same in that metal's own oxide, were 92% (0.23 eV) off in r²SCAN, which misses that bar, though the sources themselves scatter by 0.1 to 0.3 eV. The shifts of metal–metal bonds in GaSe and InSe had the right sign and were 33% too small, but are too few for a test. No shift at a vacancy or a hydride was checked.", "series": "XPS shifts: added H atoms in amorphous In–Ga–Zn oxide (In:Ga:Zn = 5:1:3)", "cell": {"name": "cell 5, site 82", "atoms_with_no_defect": "In40 Ga8 Zn24 O96", "side_Å": 12.97, "film's_density_g/cm³": 6.31}, "charge": "−1", "hydrogen_is": "H on metal", "atoms_within_4_Å_of_the_defect_or_described_below,_by_their_numbers_in_this_cell,_xyz_in_Å": "H 168: 0.00 0.00 0.00; Zn 63: -0.97 1.19 0.70; In 6: 1.16 0.96 -1.23; O 147: 0.96 -2.00 0.49; O 112: -0.60 2.15 -1.16; In 12: -0.41 -1.79 1.94; O 129: -1.81 -0.22 1.98; O 118: 2.47 0.99 0.53; O 126: -0.16 0.08 -2.84; O 96: 0.24 1.92 2.20; In 32: 3.02 -1.23 0.24; Ga 41: -0.55 -1.73 -2.78; O 82: 2.79 -0.53 -1.78; In 37: 2.10 0.62 2.58; O 152: -2.19 -1.95 -1.84; O 90: 0.66 -0.52 3.47; O 137: -2.63 2.36 0.61; In 14: -1.78 1.52 -2.88; O 145: -2.34 -2.72 0.95; O 115: 0.77 -2.85 -2.27; In 20: -0.96 0.92 3.75", "about_this_form": ["This form came from a search for H on metal, which usually isn't the lowest at this charge: in r²SCAN a hydroxyl beside a metal–metal bond is often lower."], "atoms": [{"line": "O 1s of atom 112", "is": "the most changed O within 4 Å", "neighbours_(and_how_many_O_each_metal_has)": "Zn at 1.92 Å (5 O), In at 2.12 Å (5 O), Zn at 2.13 Å (4 O), In at 2.17 Å (6 O)", "from_the_defect_Å": 2.51, "in_the_perfect_film": "Zn at 1.93 Å (4 O), Zn at 2.08 Å (5 O), In at 2.09 Å (5 O), In at 2.26 Å (6 O)", "moved_from_there_Å": 0.38, "initial-state_shift_in_r²SCAN_eV": -0.51, "of_which_the_change_from_the_perfect_film_eV": -0.75, "shift_with_the_hole_eV": {"r²SCAN": -0.65, "LAK": -0.69, "HSE06": -0.7}}, {"line": "Zn 2p of atom 63", "is": "the nearest metal to an H on metal", "neighbours": "O at 2.03, 2.06, 2.08 and 2.13 Å; H at 1.68 Å; nearest metal In at 2.88 Å", "from_the_defect_Å": 1.68, "in_the_perfect_film": "O at 1.93, 1.94, 2.01 and 2.02 Å; nearest metal Zn at 2.82 Å", "moved_from_there_Å": 0.2, "initial-state_shift_in_r²SCAN_eV": 0.29, "of_which_the_change_from_the_perfect_film_eV": -0.09, "shift_with_the_hole_eV": {"r²SCAN": -0.04, "LAK": -0.05, "HSE06": -0.07}}], "other_atoms_within_4_Å": {"columns": "the atom (and its neighbours), its distance from the defect in Å, its initial-state shift in r²SCAN, and the change in that from the perfect film, in eV", "rows": ["In 6 (5 O and 1 H, was 5 O) 1.94 0.02 -0.32", "O 147 (In3) 2.27 -0.77 -0.37", "In 12 (5 O) 2.68 -0.13 -0.08", "O 129 (In3Zn) 2.69 0.03 -0.25", "O 118 (In4) 2.71 -0.08 -0.28", "O 126 (In3Ga, was In2Ga) 2.84 0.01 -0.17", "O 96 (In3Zn) 2.93 -0.12 -0.14", "In 32 (6 O) 3.27 -0.51 -0.06", "Ga 41 (4 O) 3.32 0.08 -0.03", "O 82 (In4) 3.35 0.14 -0.16", "In 37 (5 O) 3.38 -0.08 -0.10", "O 152 (InGa2) 3.46 0.56 -0.04", "O 90 (In3Zn) 3.58 -0.16 -0.07", "O 137 (GaZn3) 3.58 0.33 -0.01", "In 14 (6 O) 3.71 0.22 -0.23", "O 145 (In3Zn) 3.71 0.18 -0.01", "O 115 (In2Ga) 3.73 -0.53 -0.09", "In 20 (6 O) 3.98 -0.38 -0.13"]}, "initial-state_shifts_in_r²SCAN_of_the_cell's_96_O": {"mean_change_from_the_perfect_film_of_the_12_within_4_Å_eV": -0.19, "greatest_eV": {"here": 0.94, "at_the_same_sites_in_the_perfect_film": 0.98}, "number_over_+0.8_eV": {"here": 1, "at_the_same_sites_in_the_perfect_film": 2}}, "rough_addition_to_the_shifts_beside_the_defect_if_it_were_alone,_with_no_background_or_free_carriers,_as_a_point_charge_in_the_film's_calculated_static_permittivity_eV": -0.18, "mean_seconds_for_one_hole_on_16_vCPUs,_with_the_last_two_starting_from_r²SCAN's_orbitals": {"the start in PBEsol": 224, "r²SCAN": 364, "LAK": 423, "HSE06": 2214}, "run_times": ["r²SCAN ground state, with core levels and field gradients, in VASP, 2 runs (168 to 169 atoms): 644 to 848 s each on 16 vCPUs (AMD EPYC, Intel Xeon).", "single points with a core hole in r²SCAN, then LAK, then HSE06, in VASP, 2 runs (169 atoms): 2,878 to 3,575 s each on 16 vCPUs (AMD EPYC).", "LAK ground state, with core levels and field gradients, in VASP (169 atoms): 561 s on 16 vCPUs (AMD EPYC).", "HSE06 ground state, with core levels and field gradients, in VASP (169 atoms): 3,823 s on 16 vCPUs (AMD EPYC)."]}